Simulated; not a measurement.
{"formula": "K3CaZn2F9", "space_group": "P-3m1", "property": "electric field gradients and quadrupole couplings", "method": {"name": "r²SCAN", "program": "dft", "known_error": "In our tests on 74 crystals, 83 quadrupole couplings of various elements lay typically 10% from the measured ones, and within 25% four times in five, though small ones can be far off."}, "notes": ["The gradients are for atoms at rest. Vzz is the tensor's principal value of largest size. A coupling is the size of eQVzz/h, for the isotope's tabulated quadrupole moment Q (Stone, IAEA, INDC(NDS)-0833, 2021). A site's number counts its element's sites in the structure's order.", "The remaining notes are on the crystal's structure and ground state.", "The gap of a halide in r²SCAN is typically 25 to 35% too narrow, by our tests."], "structure": {"cell": {"a": 5.872, "c": 7.26}, "sites": [["K", "1a", 0, 0, 0], ["K", "2d", "1/3", "2/3", 0.3183], ["Ca", "1b", 0, 0, 0.5], ["Zn", "2d", "1/3", "2/3", 0.8419], ["F", "3e", 0.5, 0, 0], ["F", "6i", 0.1733, 0.8267, 0.6808]], "relaxed_in": "r²SCAN", "starting_structure": "a calculated one from the Alexandria database"}, "values": {"sites": {"K1": {"Vzz_1e21_V_per_m2": 0.33, "asymmetry": 0.0, "isotope": "39K", "quadrupole_coupling_size_MHz": 0.482, "highest_NQR_line_MHz": 0.241}, "K2": {"Vzz_1e21_V_per_m2": 0.026, "asymmetry": 0.0, "isotope": "39K", "quadrupole_coupling_size_MHz": 0.037, "highest_NQR_line_MHz": 0.019}, "Ca": {"Vzz_1e21_V_per_m2": -0.94, "asymmetry": 0.0, "isotope": "43Ca", "quadrupole_coupling_size_MHz": 0.925, "highest_NQR_line_MHz": 0.198}, "Zn": {"Vzz_1e21_V_per_m2": 0.25, "asymmetry": 0.0, "Vzz_axis": "along c", "isotope": "67Zn", "quadrupole_coupling_size_MHz": 0.748, "highest_NQR_line_MHz": 0.224}, "F1": {"Vzz_1e21_V_per_m2": 8.95, "asymmetry": 0.01}, "F2": {"Vzz_1e21_V_per_m2": 4.65, "asymmetry": 0.04}}}, "ground_state": {"method": "r²SCAN", "program": "dft", "energy_above_hull_meV_per_atom": 16, "magnetic_order": "none"}, "run_times": {"this_property": ["r²SCAN single point with electric field gradients (15 atoms, 240 k-points): 19 s on 4 vCPUs (Intel Xeon)."]}}